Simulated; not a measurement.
{"formula": "Ca8PdIn2", "space_group": "C2/m", "property": "orbital make-up of the electronic states", "method": {"name": "r²SCAN, with Löwdin's projections of the states", "program": "our DFT code", "known_error": "In our tests on 61 crystals, our DFT code and VASP agreed within 0.05 eV on a centre and 1 point on a share nine times in ten, but another choice of orbitals often changes a share by 10 to 60% of itself, and typically moves a centre by 0.1 eV, or by 0.3 for an early metal's d and 0.7 for a metal's p."}, "notes": ["Our DFT code projects the states on free atoms' orbitals, made orthogonal by Löwdin's method, and our own script averages over energy, so counts and shares are approximate.", "A shell's centre is the mean energy of the middle 80% of its filled states, over all its element's atoms, and its marks are the means around their 10% and 90% points. Its count includes its share of the bonds, so a formally empty shell has one too.", "Energies are from the Fermi level, and states are counted down to −12 eV, or −17 for In 5s and In 5p. A shell may have gaps between its marks, so its centre is a mean and needn't be a level. Weight in a distant band can pull a mark far out, and the centre too.", "Densities of states are of both spins, and are converged to about 5%, except beside narrow peaks and in dips. Those at the Fermi level are averaged over about 0.1 eV, so beside a steep edge they take in its tail.", "The rest of the states lies in shells that aren't named, such as most elements' outer s, or in no orbital, as between the atoms. Most metals' empty p shells aren't projected on, so their neighbours' counts and shares take in part of that weight.", "The empty d shell of Ca is projected on for the shares, and not for the counts.", "The d shell of Ca is wide enough to take in part of the neighbours' states, so its weight at the Fermi level can be too high.", "These states are calculated without spin–orbit coupling, which would split In 5p."], "values": {"filled_shells": {"Pd 4d": {"electrons_per_atom": 9.7, "centre_eV": -2.82, "lower_mark_eV": -2.9, "upper_mark_eV": -2.6}, "In 5s": {"electrons_per_atom": 1.7, "centre_eV": -5.19, "lower_mark_eV": -5.9, "upper_mark_eV": -2.5}, "In 5p": {"electrons_per_atom": 3.9, "centre_eV": -1.11, "lower_mark_eV": -2.3, "upper_mark_eV": -0.2}}, "states_at_the_fermi_level_per_eV_per_atom": 0.76, "mean_states_per_eV_per_atom_in_ranges_from_the_fermi_level": {"−1.5 to 0 eV": 0.64, "−0.3 to 0 eV": 0.86, "0 to 0.3 eV": 0.59, "0 to 1.5 eV": 0.74}, "shares_at_the_fermi_level_percent": {"Ca 3d": 57, "In 5p": 18, "Pd 4d": 1, "the rest": 24}, "states_at_the_fermi_level_per_eV_per_atom_of_its_element": {"Ca 3d": 0.6, "Pd 4d": 0.064, "In 5s": 0.021, "In 5p": 0.77}}, "structure": {"cell": {"a": 18.701, "b": 5.446, "c": 7.278, "beta": 108.46}, "sites": [["Ca", "4i", 0.0962, 0, 0.4268], ["Ca", "4i", 0.1521, 0, 0.9518], ["Ca", "4i", 0.2936, 0, 0.7104], ["Ca", "4i", 0.4782, 0, 0.2117], ["Pd", "2a", 0, 0, 0], ["In", "4i", 0.3188, 0, 0.2929]], "relaxed_in": "r²SCAN", "starting_structure": "a calculated one from the Alexandria database"}, "ground_state": {"method": "r²SCAN", "program": "our DFT code", "energy_above_hull_meV_per_atom": 46, "magnetic_order": "none"}, "notes_on_the_results": {"notes": ["Within 1.5 eV of the Fermi level the density of states, per eV and atom and averaged over about 0.1 eV, is highest (1.20) at +1.25 eV. Within 1.5 eV of the Fermi level it is lowest (0.39) at +0.35 eV."]}, "run_times": {"this_property": ["Our DFT code, r²SCAN single point with density of states, 2 runs (11 atoms, 245 k-points, 1,690-point k-mesh for the density of states): 54 to 71 s each on 16 vCPUs (AMD EPYC).", "Of these, the runs added for the analysis of the shells (methods run: r²SCAN) used 14 vCPU-minutes.", "Of these, the runs added for the analysis of the Fermi level (methods run: r²SCAN) used 19 vCPU-minutes.", "A calculation may also rest on runs that weren't added for it."]}}